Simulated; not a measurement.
{"formula": "CaFe2(PO4)2", "space_group": "C2/c", "property": "orbital make-up of the electronic states", "method": {"name": "r²SCAN+U (U = 2.5 eV on Fe), with Löwdin's projections of the states", "program": "our DFT code", "known_error": "In our tests on eleven compounds of Cr to Ni, VASP's U, which acts on other orbitals than our DFT code's, gave the d states 1 to 9 points more of the valence edge, in one made the lowest empty state another band's, and moved the d states' centre up by up to 0.4 eV and the anion's p down by up to 0.6 in the five where those were compared, while another choice of orbitals often changes a share by 10 to 60% of itself."}, "notes": ["Our DFT code projects the states on free atoms' orbitals, made orthogonal by Löwdin's method, and our own script averages over energy, so counts and shares are approximate.", "A shell's centre is the mean energy of the middle 80% of its filled states, over all its element's atoms, and its marks are the means around their 10% and 90% points. Its count includes its share of the bonds, so a formally empty shell has one too.", "What a shell has below the lowest energy that is counted, as in the 2s bands of N, O and F, is left out, so its count can be short.", "Energies are from the valence-band top, and states are counted down to −12 eV. A shell may have gaps between its marks, so its centre is a mean and needn't be a level. Weight in a distant band can pull a mark far out, and the centre too.", "The U lowers the filled states of the shell that it acts on and raises the empty ones, so these figures depend on its size.", "The shares of the highest filled and the lowest empty state are means over any states that are degenerate with them. Those within 0.3 eV can differ, since a flatter band nearby can outweigh that state.", "The rest of the states lies in shells that aren't named, such as most elements' outer s, or in no orbital, as between the atoms. Most metals' empty p shells aren't projected on, so their neighbours' counts and shares take in part of that weight.", "The empty d shell of Ca is projected on for the shares, and not for the counts.", "The d shell of Ca is wide enough to take in part of the neighbours' states, so its weight in the filled states can be too high.", "The remaining notes are on the crystal's structure and ground state.", "In our tests on oxides, the gap in r²SCAN with a U missed measured ones by 0.5 eV on average, and was about as often too wide as too narrow.", "r²SCAN+U can choose the wrong magnetic order, or give one to a crystal that really has none."], "caution": "The crystal's structure or ground state is in some doubt; see the notes after the results.", "values": {"filled_shells": {"Fe 3d": {"electrons_per_atom": 6.2, "centre_eV": -3.36, "lower_mark_eV": -6.2, "upper_mark_eV": -0.4}, "P 3p": {"electrons_per_atom": 1.0, "centre_eV": -6.61, "lower_mark_eV": -7.7, "upper_mark_eV": -4.0}, "O 2p": {"electrons_per_atom": 5.1, "centre_eV": -4.4, "lower_mark_eV": -7.8, "upper_mark_eV": -2.1}}, "shares_within_0.3_eV_of_the_valence_band_top_percent": {"Fe 3d": 91, "O 2p": 7, "the rest": 2}, "shares_within_0.3_eV_of_the_conduction_band_bottom_percent": {"Fe 3d": 91, "O 2p": 4, "P 3p": 1, "the rest": 4}, "shares_of_the_highest_filled_state_percent": {"Fe 3d": 89, "O 2p": 10, "the rest": 2}, "shares_of_the_lowest_empty_state_percent": {"Fe 3d": 70, "O 2p": 4, "P 3p": 1, "the rest": 25}, "other_spins_edge_below_the_valence_band_top_eV": 0.04, "other_spins_edge_above_the_conduction_band_bottom_eV": 0.12, "top_and_bottom_have_opposite_spins": true}, "structure": {"cell": {"a": 16.651, "b": 5.058, "c": 17.247, "beta": 118.05}, "sites": [["Ca", "8f", 0.1617, 0.1595, 0.1479], ["Fe", "4c", 0.25, 0.25, 0], ["Fe", "4e", 0, 0.0986, 0.25], ["Fe", "8f", 0.0914, 0.2048, 0.4588], ["P", "8f", 0.0164, 0.2945, 0.6102], ["P", "8f", 0.2162, 0.2239, 0.3685], ["O", "8f", 0.0292, 0.4034, 0.1246], ["O", "8f", 0.0573, 0.1414, 0.6973], ["O", "8f", 0.0855, 0.2288, 0.9479], ["O", "8f", 0.0714, 0.2012, 0.5638], ["O", "8f", 0.1169, 0.2419, 0.3535], ["O", "8f", 0.2247, 0.3131, 0.2887], ["O", "8f", 0.2251, 0.0864, 0.5546], ["O", "8f", 0.2485, 0.4399, 0.1043]], "relaxed_in": "r²SCAN+U (U = 2.5 eV on Fe)", "starting_structure": "a calculated one from the Materials Project"}, "ground_state": {"method": "r²SCAN+U", "program": "our DFT code", "energy_above_hull_meV_per_atom": 6, "magnetic_order": "ferrimagnetic", "kind_of_order_is_decided_in_this_method": false}, "notes_on_the_results": {"notes": ["The remaining notes are on the crystal's structure and ground state.", "The lowest calculated mixture of competing phases rests on the fitted energy of Fe, with which that metal's compounds are usually off by 0.1 eV for each of its atoms, and seldom by over 0.3. Alloys and other metal-rich compounds of Fe are left out in r²SCAN+U, and one of them might lower the mixture.", "The magnetic order is undecided, since the lowest states are too close to rank with confidence.", "The electrons with a U may settle in several states, and this is the lowest that a search found in this cell."]}, "run_times": {"this_property": ["Our DFT code, r²SCAN+U single point with density of states, 2 runs (52 atoms, 6×6×6 k-mesh, 12×12×12 k-mesh for the density of states, spin-polarised): 14 to 15 min each on 32 vCPUs (AMD EPYC).", "Of these, the runs added for the analysis of the shells (methods run: r²SCAN+U) used 8.0 vCPU-hours.", "Of these, the runs added for the analysis of the band edges (methods run: r²SCAN+U) used 7.5 vCPU-hours.", "A calculation may also rest on runs that weren't added for it."]}}